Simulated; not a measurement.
{"formula": "MnNi3", "space_group": "Cmmm", "property": "magnetic ground state among collinear orders", "method": {"name": "r²SCAN", "program": "dft", "known_error": "On metals of V to Ni other than oxides and halides in our tests, it told rightly whether a magnet has a net moment or is an antiferromagnet in 82 of 96, made strong magnets' net moments 14% too large on average, and gave moments to 13 of 22 that have no magnetic order. Its competing phases and elements may have used any of our builds. Put on one zero, their energies agreed within 0.13 meV per atom in nine of ten, but about one magnetic run in fifty ended in another state."}, "notes": ["The moments are spins alone, and a site's is that within a sphere whose radius is about 0.4 of its atom's shortest bond.", "A label such as Ni1 counts that element's sites, in the structure's order.", "Moments that are too large can reverse the polarisation's sign, as they do in iron.", "In our tests r²SCAN made most magnetic metals' net moments too large, a few by over half. A weak moment can be several times too large, and even a large one may not be real."], "caution": "Some of these results are doubtful; see the notes after them.", "structure": {"cell": {"a": 5.053, "b": 6.897, "c": 2.586}, "sites": [["Mn", "2a", 0, 0, 0], ["Ni", "2b", 0.5, 0, 0], ["Ni", "4f", 0.25, 0.25, 0.5]], "relaxed_in": "r²SCAN", "starting_structure": "a calculated one from the Alexandria database"}, "values": {"magnetic_order": "ferromagnetic", "kind_of_order_is_decided_in_this_method": true, "net_moment_μB_per_formula_unit": 5.72, "magnetisation_T": 1.48, "site_moments_μB": {"Mn": 3.52, "Ni1": 0.85, "Ni2": 0.75}, "spin_polarisation_at_fermi_level_percent": -54, "list_of_orders": [{"order": "parallel spins", "energy_meV_per_magnetic_atom": 0}, {"order": "spins opposed in half of the Mn–Mn pairs at 2.59 Å and none at 4.27 Å", "energy_meV_per_magnetic_atom": 33}, {"order": "spins opposed in all of the Mn–Mn pairs at 2.59 Å and half at 4.27 Å", "energy_meV_per_magnetic_atom": 43}, {"order": "spins opposed in all of the Mn–Mn pairs at 2.59 Å and none at 4.27 Å", "energy_meV_per_magnetic_atom": 56}]}, "measured": ["Measured on MnNi3 (Pm-3m): ordered moment 3.5 μB (for Mn, roughly).", "Measured on MnNi3 (Pm-3m): ordered moment 3.18 μB (for Mn, ordered alloy, average Mn moment).", "Measured on Ni3Mn (Pm-3m): ordered moment 3.15 μB (for Mn, atomically ordered alloy, approximate value).", "Measured on Ni3Mn (Pm-3m): saturation magnetisation 1.09 T (0 K, atomically ordered, absolute saturation).", "Measured on Ni3Mn (L1_2, Pm-3m): saturation magnetisation 1 T.", "Measured on Ni3Mn (Cu3Au type, ordered, Pm-3m): saturation magnetisation 1.11 T (annealed near 400 C, low temperature, approximate).", "Measured on MnNi3 (Cu3Au type (L1_2), Pm-3m): saturation moment per atom 1.02 μB.", "Measured on MnNi3 (Cu3Au(L1_2) type, ordered, Pm-3m): saturation moment per atom 1.1 μB (extrapolated to 0 K, highest reported value).", "Measured on Ni3Mn (phase not stated): saturation moment per atom 1.02 μB."], "ground_state": {"method": "r²SCAN", "program": "dft", "energy_above_hull_meV_per_atom": 92}, "notes_on_the_results": {"notes": ["By their coarse meshes of k-points, the list's energies can be several meV off.", "The polarisation is averaged over about 0.1 eV, and is negative since it favours the minority spin.", "The crystal lies 92 meV per atom above another structure of this formula, a measured one (COD 1523338) in space group Pm-3m.", "This is the lowest state found from ten collinear starts. The list's distances and energies, per Mn or Ni atom, are from rougher runs with fewer k-points, on the structure relaxed from parallel spins. With the two compared states relaxed and with the full k-points, the best other state of short period (spins opposed in all of the pairs at 2.59 Å and half at 4.27 Å) lies 40 meV per Mn or Ni atom higher. An order that turns over less often, as with two layers up and two down, or unevenly, as with one spin in four, lies closer to parallel spins, at +33 meV per Mn or Ni atom in the rougher runs, but isn't counted as the best other state. The list leaves out further states, from +57 up."]}}